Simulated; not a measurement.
{"formula": "Au2Zn3Ga", "space_group": "Pmc2_1", "property": "optical response and colour of a metal", "method": {"name": "r²SCAN", "program": "dft", "known_error": "In our tests on 21 metals, its reflectance near 633 nm missed the measured one by 4 percentage points in the median, but by 19 to 28 in copper, TiN and AuAl₂, and in an earlier test by 38 in VN."}, "notes": ["The spectrum is that of independent particles, without local fields or spin–orbit coupling. The free electrons' damping isn't calculated, but taken as 0.1 eV. The transitions between bands are smeared by 0.1 eV, and their lifetimes, which would smooth peaks and dips, are left out.", "A reflectance is a flat surface's at normal incidence, and the colour is that of its mirror reflection in daylight. They and ε are means over polarisations. The film is free-standing and has that mean ε, and the sunlight is AM1.5G. The sphere is far smaller than the wavelength, and a value for a range is a mean over photon energy.", "r²SCAN puts the filled d bands of Au too high, so any transitions from them begin too low, in a true metal by some tenths of an eV.", "The lowest plasmon is taken as the first energy at which ε₁ rises through zero with an ε₂ under 2, or under 5 if that zero is sharp. The strongest peak of energy loss can lie far higher. Over 8 eV ε₁ often grazes zero, so the plasmon can be many eV wide, and another zero could have counted. Its energy hasn't been tested against measurement."], "structure": {"cell": {"a": 3.333, "b": 8.622, "c": 6.829}, "sites": [["Au", "2a", 0, 0.1161, 0], ["Au", "2b", 0.5, 0.3837, 0.4643], ["Zn", "2a", 0, 0.176, 0.6183], ["Zn", "2a", 0, 0.4146, 0.1568], ["Zn", "2b", 0.5, 0.3298, 0.8546], ["Ga", "2b", 0.5, 0.0979, 0.3064]], "relaxed_in": "r²SCAN", "starting_structure": "a calculated one from the Alexandria database"}, "values": {"unscreened_plasma_energy_of_free_electrons_eV": 5.89, "least_unscreened_plasma_energy_over_polarisations_eV": 5.18, "polarisation_of_plasmon_and_onset": "along c", "lowest_plasmon_eV": 12.5, "interband_onset_eV": null, "reflectance_percent": {"450 nm": 73, "550 nm": 76, "633 nm": 76, "650 nm": 77}, "permittivity_at_633_nm": {"ε1": -22, "ε2": 21}, "interband_ε2": {"0.5 eV": 195, "0.75 eV": 114, "1 eV": 64, "1.25 eV": 41, "1.5 eV": 31, "2 eV": 20, "3 eV": 10, "5 eV": 3.5}, "plasmonic_quality_−ε1/ε2_at_633_nm": 1.0, "colour_CIELAB": {"L*": 90, "a*": -1, "b*": 2, "C*": 2}, "sunlight_absorbed_by_an_opaque_piece_percent": 21, "daylight_through_a_10_nm_film_percent": 18, "width_of_hyperbolic_range_eV": 0.0, "absorption_of_a_small_sphere_in_water_um2_per_um3": {"400 to 700 nm": 10, "700 to 1350 nm": 2.3}, "mean_interband_ε2_from_800_to_2500_nm": 80}, "ground_state": {"method": "r²SCAN", "program": "dft", "energy_above_hull_meV_per_atom": 50, "magnetic_order": "none"}, "notes_on_the_results": {"notes": ["The free electrons' plasma energy is 5.89 eV (5.9 along a, 5.2 along b and 6.5 along c). The plasmon is given for light polarised along c, where the crystal conducts best. With the transitions between bands, the lowest plasmon lies at 12.50 eV, where that polarisation's ε₁ rises through zero and ε₂, with the free electrons' part, is 1.5.", "For light polarised along c, the ε₂ of the transitions between bands is already over 1 at 0.3 eV, the lowest energy that is looked at, so no onset is given. A clear window, in which it stays under 1 just above the plasmon, is looked for only where the plasmon lies under 5 eV.", "At 633 nm, by axis, ε is −26 + 24i along a, −8.6 + 25i along b and −30 + 15i along c. Depending on the polarisation, it reflects 79% along a, 64% along b and 86% along c, a contrast of 21 points by the unrounded values.", "The absorption of a small sphere of it in water has no strong, clear peak between 0.5 and 5 eV, but rises to 152 μm² per μm³ by 5 eV. The sphere's plasmon needs ε₁ near −3.5 and a small ε₂."]}, "run_times": {"this_property": ["r²SCAN single point with independent-particle optics (12 atoms, 300 k-points, 150-point k-mesh for the optics, 149 bands, k·p interpolation between the k-points): 2.3 min on 4 vCPUs (AMD EPYC)."]}}